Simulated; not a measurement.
{"formula": "Ga2CrTe4", "space_group": "P-3m1", "property": "Bader charges", "method": {"name": "r²SCAN+rVV10, with Bader's analysis of the density", "program": "our DFT code", "known_error": "In our tests on over 100 crystals, our DFT code's and VASP's mean charges of an element differed by 0.01 e in the median, and by about 0.3 e at most, in perchlorates, where our DFT code's match a calculation with all the electrons."}, "notes": ["Sites are numbered by element in the order of the structure's list, and are given only where an element's atoms differ by 0.05 e or more.", "A Bader charge is not an oxidation state: in a salt it's usually smaller, and in an alloy it also counts how the atoms share the space.", "Our own script averages the atoms' charges, and gives any maximum of the density on a bond between two like atoms of a non-metal or metalloid to those atoms.", "Electrons between the atoms, as in an electride, count as an atom's unless the density has a maximum there.", "The values leave out spin–orbit coupling.", "The remaining notes are on the crystal's structure and ground state.", "r²SCAN+rVV10 can give a metal moments that are too large, or that the real one lacks, and can choose the wrong order."], "caution": "The crystal's structure or ground state is in some doubt; see the notes after the results.", "structure": {"cell": {"a": 4.144, "c": 13.867}, "sites": [["Ga", "2d", "1/3", "2/3", 0.2912], ["Cr", "1a", 0, 0, 0], ["Te", "2d", "1/3", "2/3", 0.1031], ["Te", "2d", "1/3", "2/3", 0.6215]], "relaxed_in": "r²SCAN+rVV10", "starting_structure": "a calculated one, made by putting other elements into a structure from the Materials Project or the Crystallography Open Database and relaxing it with the learned potential PET-OMat"}, "values": {"mean_charges_e": {"Ga": 0.64, "Cr": 0.96, "Te": -0.56}, "charges_of_unlike_sites_e": {"Te1": -0.65, "Te2": -0.47}, "mean_basin_volumes_Å3": {"Ga": 18.9, "Cr": 13.1, "Te": 38.8}}, "ground_state": {"method": "r²SCAN+rVV10", "program": "our DFT code", "energy_above_hull_meV_per_atom": 43, "magnetic_order": "ferromagnetic", "kind_of_order_is_decided_in_this_method": false}, "notes_on_the_results": {"notes": ["The remaining notes are on the crystal's structure and ground state.", "The magnetic order is undecided, since the lowest states are too close to rank with confidence."]}, "run_times": {"this_property": ["Our DFT code, r²SCAN+rVV10 single point with Bader charges (7 atoms, 576 k-points, spin-polarised): 23 s on 16 vCPUs (AMD EPYC)."]}}